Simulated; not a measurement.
{"formula": "SrPuO2(SeO3)2", "space_group": "P-1", "property": "relaxed structure and formation energy", "method": {"name": "r²SCAN", "program": "dft", "known_error": "On compounds of Pa to Cm in our tests, with or without rVV10, it missed over 50 measured formation enthalpies by 0.07 to 0.08 eV per atom and 147 volumes by 2.2% on average."}, "notes": ["The values with spin–orbit coupling rest on a further run, with no atom moved and the spins started along c. All the others leave it out. With Pa to Cm we haven't tested the coupling's effect on the formation energy against measurement, and it can differ much between functionals and between programs.", "The hull is built from a list of measured and predicted phases of these elements, in the same method. Most of those were relaxed by a learned potential and then loosely by DFT, which in a few left the potential's cell as it was.", "In our tests the cohesive energies of Th to Cm missed by up to 1 eV per atom.", "The density takes Pu's mass number as 244.", "A label such as Se1 counts that element's sites, in the structure's order.", "Our list of phases has no other structure of this formula, so none was compared.", "A partly filled 5f shell has several states in r²SCAN, and a calculation can end in one that is up to 0.1 eV per atom above the lowest, with another gap and another ranking of the magnetic orders.", "The moments on plutonium are the spins alone, without the orbital moment, which opposes the spin and is usually as large or larger. The real moments on plutonium, and their order, may be quite different, or they may vanish.", "Plutonium has no stable isotope, so this crystal is radioactive.", "r²SCAN can choose the wrong magnetic order, or give one to a crystal that really has none."], "caution": "Some of these results are doubtful; see the notes after them.", "values": {"formation_energy_eV_per_atom": -1.992, "energy_above_hull_meV_per_atom": 32, "cohesive_energy_eV_per_atom": 4.73, "band_gap_eV": 1.37, "gap_is_direct": false, "least_direct_gap_eV": 1.4, "density_g_per_cm3": 5.16, "volume_Å3_per_atom": 16.57, "magnetic_order": "ferromagnetic", "kind_of_order_is_decided_in_this_method": false, "net_moment_μB_per_formula_unit": 2.0, "formation_energy_with_spin_orbit_eV_per_atom": -2.015, "band_gap_with_spin_orbit_eV": 1.37, "dimensions_of_bonding": 3, "is_polar": false, "nearest_neighbours_Å": {"Se–O": 1.67, "Pu–O": 1.74, "Sr–O": 2.45}, "neighbours": {"Sr": "8 O at 2.45 to 2.82 Å", "Pu": "7 O (2 at 1.74 to 1.77 and 5 at 2.32 to 2.57 Å, the nearest two 179° apart)", "Se1 and Se2": "3 O at 1.67 to 1.78 Å [SeO₃ trigonal pyramid]", "O1": "1 Se at 1.78 Å, 1 Pu at 2.32 Å and 2 Sr at 2.69 and 2.82 Å", "O2": "1 Pu at 1.74 Å", "O3": "1 Se at 1.70 Å, 1 Pu at 2.46 Å and 1 Sr at 2.57 Å", "O4 and O7": "1 Se at 1.67 Å and 2 Sr at 2.45 to 2.53 Å", "O5": "1 Se at 1.69 Å and 1 Pu at 2.33 Å", "O6": "1 Pu at 1.77 Å and 1 Sr at 2.81 Å", "O8": "1 Se at 1.72 Å and 2 Pu at 2.36 and 2.57 Å"}, "shortest_distances_of_other_pairs_Å": {"Sr–Sr": 3.93}, "lowest_mixture_of_other_formulas": [{"formula": "SrSeO4", "space_group": "P2_1/c", "share_of_atoms": 0.5, "formation_energy_eV_per_atom": -1.856, "structure_is_from": "the Materials Project"}, {"formula": "Pu(SeO3)2", "space_group": "P2_1/c", "share_of_atoms": 0.375, "formation_energy_eV_per_atom": -1.726, "structure_is_from": "the Materials Project"}, {"formula": "PuO2", "space_group": "Fm-3m", "share_of_atoms": 0.125, "formation_energy_eV_per_atom": -3.581, "structure_is_from": "the Materials Project"}], "energy_above_that_mixture_meV_per_atom": 32}, "structure": {"cell": {"a": 5.785, "b": 6.771, "c": 11.297, "alpha": 104.9, "beta": 94.7, "gamma": 108.97}, "sites": [["Sr", "2i", 0.165, 0.2539, 0.444], ["Pu", "2i", 0.3346, 0.7412, 0.8348], ["Se", "2i", 0.2022, 0.1947, 0.8777], ["Se", "2i", 0.2243, 0.692, 0.3429], ["O", "2i", 0.0563, 0.5148, 0.6534], ["O", "2i", 0.077, 0.6694, 0.9065], ["O", "2i", 0.1688, 0.9789, 0.7514], ["O", "2i", 0.1845, 0.8994, 0.4463], ["O", "2i", 0.381, 0.4138, 0.8392], ["O", "2i", 0.4079, 0.187, 0.2401], ["O", "2i", 0.4196, 0.6202, 0.4252], ["O", "2i", 0.4129, 0.136, 0.9665]], "relaxed_in": "r²SCAN", "before_relaxation": {"source": "a guess, made by putting other elements into another crystal's structure, and relaxing or resizing it with learned potentials", "space_group": "P-1", "cell": {"a": 5.78, "b": 6.823, "c": 11.409, "alpha": 104.78, "beta": 94.19, "gamma": 109.37}, "sites": [["Sr", "2i", 0.1672, 0.2521, 0.4426], ["Pu", "2i", 0.3275, 0.7411, 0.8386], ["Se", "2i", 0.2008, 0.1881, 0.8754], ["Se", "2i", 0.2226, 0.6885, 0.3431], ["O", "2i", 0.0573, 0.5195, 0.6558], ["O", "2i", 0.0653, 0.6716, 0.9109], ["O", "2i", 0.1702, 0.9764, 0.7492], ["O", "2i", 0.1744, 0.8953, 0.4419], ["O", "2i", 0.3714, 0.4132, 0.8392], ["O", "2i", 0.4141, 0.1932, 0.2388], ["O", "2i", 0.4146, 0.624, 0.4311], ["O", "2i", 0.4187, 0.1333, 0.9611]]}}, "notes_on_the_results": {"notes": ["DFT reaches this structure both by itself and after a learned potential has taken the relaxation's first steps. No distortion of lower symmetry was looked for, except any that an order of spins or orbitals brings, so the crystal may be unstable against one.", "The lowest orders that were compared lie within 1 meV per magnetic atom of each other, so in this method the crystal would order only below about 10 K, if at all, unless other pairs of spins couple more strongly.", "Through its 8 O, Sr shares edges with 3 Sr, 1 Pu and 2 Se, and corners with 2 Pu and 3 Se. Through its 7 O, Pu shares edges with 1 Sr, 1 Pu and 1 Se, and corners with 2 Sr and 3 Se. Through its 3 O, Se1 shares an edge with 1 Pu, and corners with 1 Sr and 2 Pu. Through its 3 O, Se2 shares edges with 2 Sr, and corners with 2 Sr and 1 Pu.", "The formation energy is relative to fcc Sr (ferromagnetic in r²SCAN, unlike the real metal; the moments lower that metal by about 8 meV per Sr atom), distorted δ-Pu (not its usual form, antiferromagnetic in r²SCAN, unlike the real metal), trigonal Se and O₂ molecules.", "The relaxed crystal is itself among the listed phases, one built by analogy with a form of SrUSe₂O₈.", "The magnetic order is undecided, since the lowest states are too close to rank with confidence.", "The band gap is indirect, from the zone-boundary point k = (0, 0.5, −0.5) to the zone-boundary point k = (0.5, 0, −0.5). Both edges of the gap belong to the majority spin. The least direct gap within one spin lies at a point near k = (0.2, 0.1, −0.38). r²SCAN puts the filled 5f levels of plutonium too high and the empty ones too low, so the real gap may be much wider than r²SCAN's, as it was by 1.5 to 2 eV in our tests of three dioxides. Here k is in the reciprocal axes of the conventional cell."]}, "run_times": {"relaxation_and_ground_state": ["The learned potential PET-OMat, first guess at the structure, which DFT may not use (24 atoms): 11 s on 4 vCPUs (Intel Xeon).", "r²SCAN single point, 44 runs (spin-polarised): from 21 s (24 atoms, 30 k-points, light settings) to 10 min (48 atoms, 60 k-points) on 16 vCPUs, summing to 68 min.", "r²SCAN single point (24 atoms, 24 k-points, light settings): 40 s on 4 vCPUs (Intel Xeon).", "r²SCAN relaxation, 2 runs (24 atoms, spin-polarised): 78 s (18 k-points, 6 steps) and 4.6 min (24 k-points, 11 steps) on 16 vCPUs (Intel Xeon).", "r²SCAN single point with band energies, 3 runs (24 atoms, spin-polarised): from 32 s (18 k-points, bands at 20 k-points) to 3.8 min (120 k-points, bands at 134 k-points) on 16 vCPUs (Intel Xeon), summing to 7.7 min.", "r²SCAN+SOC single point with band energies (24 atoms, 18 k-points, bands at 20 k-points): 5.5 min on 16 vCPUs (Intel Xeon).", "Together these used 23 vCPU-hours."]}}